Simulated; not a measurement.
{"compound": "V(S2CNEt2)2O", "formula": "C10H20N2OS4V", "g_per_mol": 363.5, "ligands_with_charges_guessed_from_their_bond_lengths": {"S2CNEt2": "CCN(CC)C(=S)[S-], bound by 2 S", "O": "[O-2], bound by 1 O"}, "crystal": "The start is a measured structure (at 100 K, Atzori et al., 2017, doi:10.1021/jacs.7b01266; COD 4125865). As it's used here, it's in P2_1/c and is made of molecules, with 4 C10H20N2OS4V in a primitive cell.", "method": "Plane-wave PAW DFT in VASP 6.6.1, at 520 eV, without spin–orbit coupling. rev-vdW-DF2 relaxed the crystal, with its cell and in its starting symmetry unless a mode at Γ proved clearly unstable, and the free molecule. r²SCAN-D4, r²SCAN+rVV10 and, in all but the dearest crystals, PBE0-D4 are single points on those structures. The compound is taken to stay this crystal and to evaporate whole: melting, other crystal forms, the loss of a ligand and decomposition weren't calculated, so a value doesn't show that it can be sublimed. Each molecule is in a cube that keeps it over 9 Å from its images, with a dipole correction. The crystal's k-mesh is 2×2×2 for its energies, in a primitive cell of 9.4×12.7×13.9 Å, and repeats over at least 10.5 Å for its relaxation. PBE0's exact exchange is cut off at 7 Å in both phases. No larger or smaller molecule was tried in the vapour. Its vibrations weren't calculated, so it has no vapour pressure, and the crystal's stability is untested.", "known_errors": ["In a check against measurements, rev-vdW-DF2 met our marks for enthalpies and temperatures, but missed our mark for changes between like compounds. They're mostly halides, carbonyls, cyclopentadienyls and β-diketonates, with no amide or alkoxide. Some vibrations, single points and gases' shapes were redone after its first scores.", "On 69 measured crystals the enthalpy's mean error was 13% in rev-vdW-DF2, 13% in r²SCAN-D4, 19% in r²SCAN+rVV10 and 11% in PBE0-D4, with biases of +8%, +3%, +17% and +3%. Part of that is the measurements', as two of one compound differ by 13% on average, in the 39 that have several. In rev-vdW-DF2 the change between 92 like pairs was off by 14 kJ/mol (81% of its mean size), with the right sign in 40 of the 53 changes of 10 kJ/mol or more.", "On 29, the kelvins at which a measured pressure is reached were off by 8%, 12%, 8% and 12%, in that order of methods, and the pressures by a mean 1.0, 1.6, 1.0 and 1.7 powers of ten. For the 16 metal-organics, hypothetical packings included, log10 of the calculated pressure over the measured one averaged +1.2, +1.9, +0.1 and +2.4, and 9 M(acac)3's entropies of sublimation were 12 to 20% too high, which r²SCAN+rVV10's high enthalpies offset.", "Hypothetical packings were off by 24% in 25 enthalpies and 15% in 6 temperatures, in rev-vdW-DF2. The worst temperature, ZrBr4's, was off by -44%.", "A second DFT program, our DFT code, repeated 44 early crystals' static energies on the same structures. It differed by a mean 1.5% in r²SCAN+rVV10, but was always lower in rev-vdW-DF2: by 4 to 7% for compounds with carbon, and by up to 18% for halides.", "In small crystals, 680 eV (six tested) or finer grids (five) moved the static energies by 0.6% at most. Another 3 Å on the least vacuum and the mesh's least repeat (eleven) moved them by up to 0.3%, or 2% in SbI3. A larger cell for the vibrations moved six crystals' entropies by up to 1.6%, and their lowest optical modes by up to 7%, but in 39 whose first cell had forces of over 0.04 eV/Å it moved the entropy by up to 6%, and in 17 of those a low mode by 10 to 58%. ", "For a random 30 early molecules of over 35 atoms, a longer search of the gas's shapes, from another seed, gained at most 0.6 kJ/mol (0.3% of the static energy). "], "spin": {"net_unpaired_electrons": "1", "about": "No other spin of the crystal's own molecule was calculated."}, "sublimation": [{"change": "V(S2CNEt2)2O, crystal → V(S2CNEt2)2O, gas", "static_energy_kJ_per_mol": {"rev-vdW-DF2": 174.0, "r²SCAN-D4": 159.8, "r²SCAN+rVV10": 177.5, "PBE0-D4": 160.5, "range": "17.7 kJ/mol, 11% of their mean size"}, "enthalpy_at_298_K_kJ_per_mol_guessed_as_2RT_less": {"rev-vdW-DF2": 169.0, "r²SCAN-D4": 154.9, "r²SCAN+rVV10": 172.5, "PBE0-D4": 155.6, "range": "17.6 kJ/mol, 11% of their mean size"}}], "parts_of_the_first_static_energy_kJ_per_mol": {"parting_the_rigid_molecules_in_rev-vdW-DF2": 183.7, "their_relaxing_in_the_gas_in_rev-vdW-DF2": -9.8, "the_D4_term_of_r²SCAN-D4": 83.8, "the_D4_term_of_PBE0-D4": 145.3}, "in_rev-vdW-DF2": {"mean_bonds_Å": {"measured": {"V–O": 1.591, "V–S": 2.404}, "relaxed_crystal": {"V–O": 1.611, "V–S": 2.405}, "gas": {"V–O": 1.595, "V–S": 2.416}}, "crystal": {"density_g_per_cm3": 1.515, "short_contacts_between_molecules_Å": {"H···H": 2.03, "S···H": 2.77, "O···H": 2.43, "V···C": 4.11}, "space_group": "P2_1/c", "hall_symbol": "-P 2ybc", "cell_Å_and_degrees": [12.711, 13.85, 9.383, 90.0, 105.268, 90.0], "fractional_sites": "V 0.7623 0.0199 0.6286; S 0.6187 0.9398 0.4472; S 0.8523 0.9218 0.4851; S 0.6649 0.1685 0.6320; S 0.8947 0.1452 0.6452; O 0.7772 0.9679 0.7863; N 0.7062 0.8195 0.2822; N 0.8085 0.3160 0.6928; C 0.7228 0.8840 0.3907; C 0.7915 0.2228 0.6610; C 0.8229 0.8373 0.1100; C 0.5599 0.6954 0.2560; C 0.9434 0.3864 0.5694; C 0.6556 0.4227 0.5571; C 0.7975 0.7776 0.2333; C 0.5963 0.7892 0.1983; C 0.9177 0.3593 0.7142; C 0.7185 0.3797 0.7049; H 0.8874 0.8017 0.0708; H 0.8526 0.9096 0.1500; H 0.7511 0.8456 0.0150; H 0.5394 0.7076 0.3614; H 0.6229 0.6392 0.2702; H 0.4864 0.6688 0.1749; H 0.0268 0.4158 0.5935; H 0.8865 0.4410 0.5074; H 0.9387 0.3225 0.4981; H 0.5867 0.4657 0.5740; H 0.7068 0.4698 0.5088; H 0.6228 0.3650 0.4769; H 0.7741 0.7032 0.1975; H 0.8691 0.7735 0.3293; H 0.5998 0.7798 0.0832; H 0.5391 0.8484 0.2014; H 0.9779 0.3071 0.7767; H 0.9203 0.4230 0.7855; H 0.7551 0.4367 0.7840; H 0.6640 0.3371 0.7543"}, "gas": {"V(S2CNEt2)2O": {"search": "The learned potential OrbMol-v2 relaxed 40 shaken starts, with any groups turned, and no other isomer tried. DFT relaxed the shape that it has in the crystal's start, and the potential's lowest. The second ended lower, by 3.4 kJ/mol.", "ligand_atoms_at_bonding_distance": "V has 1 O and 4 S", "dipole_D_in_r²SCAN": 6.52, "structure_Å": "V 0.805 0.766 0.337; S -1.287 1.922 -0.017; S -0.605 0.182 2.208; S 1.077 0.267 -2.011; S 1.801 -1.433 0.232; O 1.912 1.818 0.799; N -3.030 1.319 1.942; N 2.102 -2.201 -2.329; C -1.793 1.170 1.446; C 1.720 -1.239 -1.476; C -4.004 3.597 1.764; C -4.071 -0.713 2.921; C 4.152 -3.456 -1.702; C 0.677 -2.515 -4.339; C -4.034 2.153 1.269; C -3.446 0.655 3.184; C 2.633 -3.485 -1.854; C 2.010 -2.020 -3.784; H -4.782 4.186 1.256; H -3.027 4.053 1.551; H -4.188 3.652 2.848; H -3.341 -1.380 2.441; H -4.954 -0.632 2.269; H -4.389 -1.171 3.869; H 4.517 -4.438 -1.367; H 4.447 -2.703 -0.958; H 4.646 -3.217 -2.656; H 0.651 -2.384 -5.431; H 0.523 -3.583 -4.121; H -0.154 -1.944 -3.901; H -5.017 1.692 1.454; H -3.843 2.110 0.187; H -4.161 1.326 3.687; H -2.564 0.560 3.832; H 2.324 -4.253 -2.580; H 2.152 -3.718 -0.894; H 2.853 -2.569 -4.233; H 2.150 -0.953 -4.005"}}}, "run_times": ["r²SCAN single point on a molecule, to choose its spin, in VASP (38 atoms): 150 s on 16 vCPUs (Intel Xeon).", "rev-vdW-DF2 relaxation of a crystal and its cell in VASP (152 atoms): 1,686 s on 16 vCPUs (AMD EPYC).", "single points on a crystal, up to r²SCAN+rVV10, in VASP (152 atoms): 2,259 s on 16 vCPUs (AMD EPYC).", "single points on a crystal, up to PBE0, in VASP (152 atoms): 24,161 s on 32 vCPUs (AMD EPYC).", "rev-vdW-DF2 single point on a molecule in its crystal's shape, in VASP (38 atoms): 1,467 s on 16 vCPUs (AMD EPYC).", "a search of a molecule's shapes, with the learned potential OrbMol-v2 (38 atoms): 98 s on 8 vCPUs (AMD EPYC).", "rev-vdW-DF2 relaxation of a molecule in VASP, 2 runs (38 atoms): 1,496 to 1,533 s each on 16 vCPUs (AMD EPYC, Intel Xeon).", "single points on a molecule, up to r²SCAN+rVV10, in VASP (38 atoms): 2,134 s on 16 vCPUs (AMD EPYC).", "single points on a molecule, up to PBE0, in VASP (38 atoms): 1,650 s on 16 vCPUs (AMD EPYC)."]}